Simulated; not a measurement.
{"reaction": "AlH2(NiPr2) → AlH3 + iPrN=CMe2", "what": "β-Hydride elimination from NiPr2 in (diisopropylamido)dihydridoaluminium, in the gas", "ligands": {"NiPr2": "diisopropylamido"}, "about": "Each species is calculated as one uncharged molecule in vacuum, in its lowest form found, whatever its form in a real solid, liquid or vapour. Molecules are chosen to fill series, and some have never been made.", "series": ["β-Hydride elimination from NiPr2 in MH2(NiPr2), in the gas", "β-Hydride elimination from X in AlH2X, in the gas", "β-Hydride elimination from NiPr2 in Al(NiPr2)Z2, in the gas"], "method": {"program": "The DFT code, in Gaussian basis sets, with all electrons and scalar relativity (X2C).", "structures": "Shapes, conformers and spins were searched with the learned potential OrbMol-v2. The lowest few of each spin were then relaxed in PBE0-D3(BJ), which also gave the harmonic vibrations. That used x2c-TZVPPall on C and H, and the energies' basis on other atoms.", "energies": "Single points on those structures, each with a search for lower electronic states, in x2c-TZVPPall (quadruple zeta from K on) with added diffuse functions, and with no counterpoise correction. Open shells are unrestricted, and so is a singlet where that lowers it. Each species has the spin that is lowest in ωB97M-V, which is the main method. ωB97M(2) is a double hybrid.", "CCSD(T)": "On restricted Hartree–Fock orbitals, in x2c-TZVPPall, plus MP2's change on going to x2c-QZVPPall with added diffuse functions. Hf to Hg instead have cc-pwCVTZ-PP and cc-pwCVQZ-PP, with core potentials. The valence is correlated, with any shells just under it, and the rest is frozen. It isn't extrapolated to a complete basis.", "thermal_terms": "An ideal gas at 1 bar, of rigid rotors with PBE0-D3(BJ)'s unscaled harmonic vibrations. The entropy of modes under about 100 cm⁻¹ is damped by Grimme's formula. Only one conformer counts, so entropies and free energies of floppy molecules are rough. All the methods share these terms, and the spin–orbit shift.", "charges_and_bond_orders": "Intrinsic charges and spin populations come from the DFT code's own form of intrinsic atomic orbitals, and bond orders are Wiberg–Mayer indices in similar orbitals.", "spin_orbit_coupling": "Only degenerate radicals' first-order lowering is counted, from their PBE0 orbitals, or for a free atom from the DFT code's built-in PBE atom."}, "check_against_measurements": "This kind of step is unchecked, as the check had no such case. On 16 measured enthalpies of reductive elimination (of H2, CH4, SiH4 or a halogen, mostly from groups 13 and 14), ωB97M-V is off by a mean of 11 kJ/mol (3.7%), and passes the marks that were set beforehand.", "check_of_the_search": "Of 139 random reactions that were searched again, with 2.5 times the effort and other random starts, 0 of 263 species and 2 of 32 saddles came out over 4 kJ/mol lower. The largest fall in a barrier was 41 kJ/mol (13%). The reaction enthalpies moved by a mean of 0.1 kJ/mol (0.04%). That leaves out 1 whose repeat hadn't ended.", "products_less_reactants": {"enthalpy_at_298_K_kJ_per_mol": {"ωB97M-V": 160.6, "PBE0-D3(BJ)": 164.9, "r²SCAN-D4": 160.4, "ωB97M(2)": 160.0, "CCSD(T)": 160.4}, "agreement": "The 5 values agree on its sign. They span 5 kJ/mol, or 3% of ωB97M-V's.", "its_parts_kJ_per_mol": {"ωB97M-V electronic energy": 181.1, "spin–orbit shift": 0.0, "PBE0-D3(BJ) zero-point energy": -25.5, "heating to 298 K": 5.0}, "PBE0-D3(BJ)_entropy_at_298_K_J_per_mol_K": 171, "ωB97M-V_Gibbs_energy_at_1_bar_kJ_per_mol": {"298 K": 110, "500 K": 75, "700 K": 42}, "D3(BJ)_dispersion's_part_of_PBE0's_value_kJ_per_mol": 15.4}, "barrier": {"path": "One step, in the reactant's spin, in which a hydrogen moves from the ligand's β carbon to the centre, through a four-membered ring. No other mechanism was searched, and one may be faster.", "search": "It's the lowest found in 24 tries with the learned potential OrbMol-v2, refined in PBE0-D3(BJ). Only the potential's own saddle, which lies close by, was followed downhill to both sides.", "check_against_measurements": "This reaction counts as unchecked, as the check had too few cases like it. A check on 9 measured activation energies (of β-hydride elimination from alkyls of B, Al and Ga, and of the decay of SiH4, Si2H6 and GeH4) missed its marks, as only 5 gave a saddle in PBE0. With ωB97M-V added for such saddles, 9 of the same cases give one, and ωB97M-V is off by a mean of 10 kJ/mol (6.3%), and most on Si2H6, whose saddle lies under its products. Its changes between like molecules are 83% off, and too few are clear for a verdict.", "notes": ["In enthalpy the saddle lies below the separate products, so parting those takes more than this barrier."], "from_the_separate_reactants_to_the_saddle_without_tunnelling": {"enthalpy_at_298_K_kJ_per_mol": {"ωB97M-V": 125.3, "PBE0-D3(BJ)": 116.4, "r²SCAN-D4": 105.5, "ωB97M(2)": 129.3, "CCSD(T)": 130.4}, "agreement": "The 5 values agree on its sign. They span 25 kJ/mol, or 20% of ωB97M-V's.", "its_parts_kJ_per_mol": {"ωB97M-V electronic energy": 140.8, "spin–orbit shift": 0.0, "PBE0-D3(BJ) zero-point energy": -14.0, "heating to 298 K": -1.5}, "PBE0-D3(BJ)_entropy_at_298_K_J_per_mol_K": -7, "ωB97M-V_Gibbs_energy_at_1_bar_kJ_per_mol": {"298 K": 127, "500 K": 128, "700 K": 128}, "D3(BJ)_dispersion's_part_of_PBE0's_value_kJ_per_mol": -0.1}, "saddle_in_PBE0-D3(BJ)": {"imaginary_wavenumber_cm⁻¹": 595, "breaking": [{"bond": "C–H", "length_Å": 1.756, "order": 0.25}, {"bond": "Al–N", "length_Å": 1.96, "order": 0.49}], "forming": [{"bond": "Al–H", "length_Å": 1.684, "order": 0.54}], "moving_hydrogen's_intrinsic_charge_e": -0.19, "centre's_intrinsic_charge_e": 0.65, "atoms_Å": "Al 0.000 0.000 0.000; H 0.207 1.478 0.536; H -0.473 -0.384 -1.465; C 2.481 -1.410 -1.671; C 1.840 -2.205 -0.548; C 2.850 -3.197 0.014; N 1.406 -1.272 0.496; C 0.570 -1.662 1.469; C 0.017 -3.051 1.603; C 0.676 -0.901 2.762; H 1.768 -0.726 -2.132; H 2.853 -2.080 -2.448; H 3.321 -0.830 -1.284; H 0.987 -2.760 -0.964; H 2.429 -3.824 0.798; H 3.216 -3.853 -0.778; H 3.702 -2.656 0.432; H -0.958 -0.907 1.046; H -0.172 -3.521 0.641; H 0.739 -3.661 2.153; H -0.905 -3.029 2.179; H -0.241 -0.967 3.346; H 0.929 0.144 2.586; H 1.497 -1.351 3.330"}}, "rates": {"method": "Transition-state theory for this one path, with no tunnelling or recrossing. It's capped where the step or its reverse would outrun the collisions of hard spheres 5 Å across. It's the forward rate alone, in the high-pressure limit, so a small molecule at a reactor's pressure can be far slower, and a surface far faster. The rates aren't checked against measurements, and an error of 10 kJ/mol changes one 8-fold at 300 °C. The methods share their entropies, whose error can be tenfold too, and isn't in the spread.", "200 °C": {"log10_of_the_rate_per_s": {"ωB97M-V": -1.1, "PBE0-D3(BJ)": -0.1, "r²SCAN-D4": 1.1, "ωB97M(2)": -1.5, "CCSD(T)": -1.7}, "spread_across_methods_in_powers_of_ten": 2.8, "in_ωB97M-V": {"set_by": "the saddle", "ΔH_kJ_per_mol": 125, "log10_of_the_prefactor_of_exp(−ΔH/RT)_per_s": 12.7}}, "300 °C": {"log10_of_the_rate_per_s": {"ωB97M-V": 1.4, "PBE0-D3(BJ)": 2.2, "r²SCAN-D4": 3.2, "ωB97M(2)": 1.1, "CCSD(T)": 0.9}, "spread_across_methods_in_powers_of_ten": 2.3, "in_ωB97M-V": {"set_by": "the saddle", "ΔH_kJ_per_mol": 125, "log10_of_the_prefactor_of_exp(−ΔH/RT)_per_s": 12.8}}, "400 °C": {"log10_of_the_rate_per_s": {"ωB97M-V": 3.2, "PBE0-D3(BJ)": 3.9, "r²SCAN-D4": 4.7, "ωB97M(2)": 2.9, "CCSD(T)": 2.8}, "spread_across_methods_in_powers_of_ten": 1.9, "in_ωB97M-V": {"set_by": "the saddle", "ΔH_kJ_per_mol": 125, "log10_of_the_prefactor_of_exp(−ΔH/RT)_per_s": 12.9}}}, "species": [{"species": "AlH2(NiPr2)", "name": "(diisopropylamido)dihydridoaluminium", "formula": "C6H16AlN", "spin": "singlet", "starts_relaxed": {"by the learned potential": 32, "by DFT, until clearly higher": 3}, "in_PBE0-D3(BJ)": {"bonds_to_the_centre": [{"ligand": "H", "count": 2, "distances_Å": {"Al–H": 1.583}, "bond_order": 0.92, "relaxed_force_constant_N_per_m": 211, "ligand's_intrinsic_charge_e": -0.23}, {"ligand": "NiPr2", "count": 1, "distances_Å": {"Al–N": 1.776}, "bond_order": 1.0, "relaxed_force_constant_N_per_m": 378, "ligand's_intrinsic_charge_e": -0.32}], "angles_degrees": {"H–Al–H": [124], "H–Al–N": [116, 120]}, "centre's_charge_e": {"intrinsic": 0.77, "Bader": 2.27}, "dipole_moment_D": 1.3, "highest_filled_level_eV": -6.35, "orbital_gap_eV": 5.55, "zero_point_energy_kJ_per_mol": 548.2, "entropy_at_298_K_J_per_mol_K": 423, "strongest_harmonic_infrared_bands_[cm⁻¹,km/mol]": [[588, 168], [775, 252], [1217, 128], [1924, 341], [3119, 119]], "atoms_Å": "Al 0.000 0.000 0.000; H 1.248 0.586 -0.779; H -0.491 0.543 1.403; C -0.757 -0.994 -3.132; C -0.643 -1.979 -1.976; C 0.724 -2.653 -1.968; N -0.936 -1.341 -0.693; C -2.084 -1.871 0.040; C -3.399 -1.673 -0.706; C -1.897 -3.328 0.451; H -1.747 -0.536 -3.152; H -0.583 -1.488 -4.091; H -0.016 -0.197 -3.028; H -1.391 -2.761 -2.140; H 0.791 -3.379 -1.157; H 0.916 -3.168 -2.912; H 1.513 -1.910 -1.827; H -2.149 -1.284 0.963; H -3.552 -0.619 -0.942; H -3.420 -2.236 -1.643; H -4.240 -2.016 -0.100; H -2.740 -3.667 1.055; H -0.984 -3.447 1.036; H -1.830 -3.986 -0.418"}}, {"species": "AlH3", "name": "aluminium trihydride", "formula": "H3Al", "spin": "singlet", "starts_relaxed": {"by the learned potential": 16, "by DFT, until clearly higher": 3}, "in_PBE0-D3(BJ)": {"bonds_to_the_centre": [{"ligand": "H", "count": 3, "distances_Å": {"Al–H": 1.584}, "bond_order": 0.93, "relaxed_force_constant_N_per_m": 212, "ligand's_intrinsic_charge_e": -0.23}], "angles_degrees": {"H–Al–H": [120]}, "centre's_charge_e": {"intrinsic": 0.7, "Bader": 2.22}, "dipole_moment_D": 0.0, "highest_filled_level_eV": -8.57, "orbital_gap_eV": 6.8, "zero_point_energy_kJ_per_mol": 48.1, "entropy_at_298_K_J_per_mol_K": 208, "strongest_harmonic_infrared_bands_[cm⁻¹,km/mol]": [[702, 324], [785, 414], [1927, 516]], "atoms_Å": "Al 0.000 0.000 0.000; H 0.311 0.949 -1.230; H 1.128 -0.303 1.071; H -1.438 -0.645 0.160"}}, {"species": "iPrN=CMe2", "name": "N-isopropyl-2-propanimine", "formula": "C6H13N", "smiles": "CC(C)=NC(C)C", "spin": "singlet"}], "run_times": ["search over shapes, conformers and spins, with the learned potential OrbMol-v2, 3 runs (4 to 24 atoms): 11 to 162 s each on 4 vCPUs (AMD EPYC, Intel Xeon).", "PBE0-D3(BJ) relaxations and vibrations, in the DFT code, 2 runs (20 to 24 atoms): 37 to 232 s each on 8 vCPUs (AMD EPYC).", "single points in four functionals, with PBE0's charges and bond orders, in the DFT code, 3 runs (20 to 24 atoms): 65 to 148 s each on 8 vCPUs (AMD EPYC).", "PBE0-D3(BJ) relaxations and vibrations, in the DFT code (4 atoms): 22 s on 4 vCPUs (AMD EPYC).", "single points in four functionals, with PBE0's charges and bond orders, in the DFT code (4 atoms): 12 s on 4 vCPUs (AMD EPYC).", "CCSD(T) in a triple-zeta basis, and MP2 in a quadruple-zeta one, in the DFT code, 2 runs (24 atoms): 377 to 406 s each on 32 vCPUs (AMD EPYC, Intel Xeon).", "CCSD(T) in a triple-zeta basis, and MP2 in a quadruple-zeta one, in the DFT code (4 atoms): 5 s on 4 vCPUs (AMD EPYC).", "CCSD(T) in a triple-zeta basis, and MP2 in a quadruple-zeta one, in the DFT code (20 atoms): 142 s on 16 vCPUs (AMD EPYC).", "search for the saddle point, with the learned potential OrbMol-v2 (24 atoms): 721 s on 4 vCPUs (Intel Xeon).", "PBE0-D3(BJ) saddle search and vibrations, in the DFT code (24 atoms): 135 s on 8 vCPUs (AMD EPYC)."]}